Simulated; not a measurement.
{"formula": "Pt2GaSn", "space_group": "P-6m2", "property": "optical response and colour of a metal", "method": {"name": "r²SCAN", "program": "dft", "known_error": "In our tests on 21 metals, its reflectance near 633 nm missed the measured one by 4 percentage points in the median, but by 19 to 28 in copper, TiN and AuAl₂, and in an earlier test by 38 in VN."}, "notes": ["The spectrum is that of independent particles, without local fields or spin–orbit coupling. The free electrons' damping isn't calculated, but taken as 0.1 eV. The transitions between bands are smeared by 0.1 eV, and their lifetimes, which would smooth peaks and dips, are left out.", "The lowest plasmon is taken as the first energy at which ε₁ rises through zero with an ε₂ under 2, or under 5 if that zero is sharp. The strongest peak of energy loss can lie far higher. Over 8 eV ε₁ often grazes zero, so the plasmon can be many eV wide, and another zero could have counted. Its energy hasn't been tested against measurement."], "structure": {"cell": {"a": 3.974, "c": 5.47}, "sites": [["Pt", "2g", 0, 0, 0.2418], ["Ga", "1c", "1/3", "2/3", 0], ["Sn", "1f", "2/3", "1/3", 0.5]], "relaxed_in": "r²SCAN", "starting_structure": "a calculated one from the Open Quantum Materials Database"}, "values": {"unscreened_plasma_energy_of_free_electrons_eV": 7.66, "least_unscreened_plasma_energy_over_polarisations_eV": 5.93, "polarisation_of_plasmon_and_onset": "across c", "lowest_plasmon_eV": 14.95, "interband_onset_eV": null, "reflectance_percent": {"450 nm": 49, "550 nm": 59, "633 nm": 59, "650 nm": 59}, "permittivity_at_633_nm": {"ε1": -9.9, "ε2": 12}, "dip_in_reflectance": {"wavelength_nm": 480, "reflectance_percent": 45}, "interband_ε2": {"0.5 eV": 7.7, "0.75 eV": 5.0, "1 eV": 6.3, "1.25 eV": 11, "1.5 eV": 18, "2 eV": 10, "3 eV": 9.8, "5 eV": 9.6}, "plasmonic_quality_−ε1/ε2_at_633_nm": 0.85, "colour_CIELAB": {"L*": 80, "a*": 2, "b*": 8, "C*": 8}, "sunlight_absorbed_by_an_opaque_piece_percent": 33, "daylight_through_a_10_nm_film_percent": 35, "width_of_hyperbolic_range_eV": 0.28, "absorption_of_a_small_sphere_in_water_um2_per_um3": {"400 to 700 nm": 17, "700 to 1350 nm": 8.1}, "mean_interband_ε2_from_800_to_2500_nm": 9.0}, "ground_state": {"method": "r²SCAN", "program": "dft", "energy_above_hull_meV_per_atom": 35, "magnetic_order": "none"}, "notes_on_the_results": {"notes": ["A reflectance is a flat surface's at normal incidence, and the colour is that of its mirror reflection in daylight. They and ε are means over polarisations. The film is free-standing, and the sunlight is AM1.5G. The sphere is far smaller than the wavelength, and a value for a range is a mean over photon energy. The dip is the lowest clear local minimum from 390 to 750 nm, and its place is only rough.", "The crystal is so anisotropic that the film is calculated from the whole tensor of ε, and not from its mean. The film's value is the daylight that passes through flat grains which are much wider than the wavelength, averaged over all their orientations, for unpolarised light that falls face on. A single crystal 10 nm thick would pass 29 to 40%, depending on its orientation. A film whose grains are far smaller than its thickness would pass 36%, by Bruggeman's effective medium. We haven't tested either model of the grains against a measured film, and grains of a size between them can give a value outside both.", "The free electrons' plasma energy is 7.66 eV (8.4 across c and 5.9 along c). The plasmon is given for light polarised across c, where the crystal conducts best. With the transitions between bands, the lowest plasmon lies at 14.95 eV, where that polarisation's ε₁ rises through zero and ε₂, with the free electrons' part, is 1.5. By axis, the lowest plasmons are: none under 8 eV across c and 1.68 eV along c.", "Up to 8 eV, the mean ε₂ of the transitions between bands has local peaks of 20 at 1.6 eV, 12 at 2.8 eV and 9.8 at 4.8 eV. For light polarised across c, the ε₂ of the transitions between bands is already over 1 at 0.3 eV, the lowest energy that is looked at, so no onset is given. A clear window, in which it stays under 1 just above the plasmon, is looked for only where the plasmon lies under 5 eV.", "At 633 nm, by axis, ε is −18 + 15i across c and 6.4 + 5.0i along c. Depending on the polarisation, it reflects 76% across c and 26% along c, a contrast of 51 points by the unrounded values.", "Between 0.5 and 5 eV, a small sphere of it in water absorbs with its most prominent peak at 1.58 eV, where its cross-section for each volume is 23 μm² per μm³ and ε is −3.1 + 2.8i for the polarisation that absorbs most. By 5 eV that cross-section has risen further, to 60. The sphere's plasmon needs ε₁ near −3.5 and a small ε₂.", "From 1.81 eV to 2.09 eV the crystal is hyperbolic: ε₁ is negative for one polarisation and positive for another, and in both larger in size than ε₂. The loss matters least at 1.98 eV, where ε is −18 + 14i across c and 6.7 + 5.4i along c. Its lower end is set by the positive ε₁, and just beyond it ε is 3.2 + 3.2i along c. Its upper end is set by the positive ε₁, and just beyond it ε is 7.3 + 7.4i along c.", "The remaining notes are on the crystal's structure and ground state.", "Another structure of this formula, one from Alexandria in space group P2_1/m, lies 26 meV per atom below the crystal."]}, "run_times": {"this_property": ["r²SCAN single point with independent-particle optics (4 atoms, 968 k-points, 67 bands, k·p interpolation between the k-points): 71 s on 4 vCPUs (Intel Xeon)."]}}